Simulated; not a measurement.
{"formula": "SrCa2Se3", "space_group": "P-3m1", "property": "large polarons", "method": {"name": "r²SCAN+rVV10, by Fröhlich's model and Feynman's solution of it, from the band masses, the Born charges and the vibrations at Γ, with the response to a field in r²SCAN", "program": "dft", "known_error": "In our tests on six simple semiconductors and halides, the electrons' coupling lay within 20% of the value that follows from measurements in five (listed by Devreese, arXiv:cond-mat/0004497) and was half of it in CuCl (whose measured phonon we took from memory), and holes, edges of d or f bands and compounds of Pb, Bi or Po weren't tested."}, "notes": ["Spin–orbit coupling is left out. Where an edge is made of the levels of Se, other than s levels, it can change that carrier's mass severalfold, and the other values change with the mass.", "Masses are in electron masses, at the polar phonons' energy from each band edge, and α is the Fröhlich coupling. The model leaves out short-range forces, which can trap a carrier whatever its α.", "The remaining notes are on the crystal's structure and ground state.", "The gap in r²SCAN+rVV10 is typically 20 to 30% too narrow, by our tests."], "structure": {"cell": {"a": 4.255, "c": 10.437}, "sites": [["Sr", "1a", 0, 0, 0], ["Ca", "2d", "1/3", "2/3", 0.3388], ["Se", "1b", 0, 0, 0.5], ["Se", "2d", "1/3", "2/3", 0.8217]], "relaxed_in": "r²SCAN+rVV10", "starting_structure": "a calculated one from the Open Quantum Materials Database"}, "values": {"electron_frohlich_coupling": 1.48, "electron_polaron_binding_meV": 46, "electron_polaron_mass_m_e": 0.53, "hole_frohlich_coupling": 1.78, "hole_polaron_binding_meV": 55, "hole_polaron_mass_m_e": 0.95, "mean_longitudinal_polar_phonon_meV": 30}, "ground_state": {"method": "r²SCAN+rVV10", "program": "dft", "energy_above_hull_meV_per_atom": 9, "magnetic_order": "none"}, "notes_on_the_results": {"notes": ["ε∞ is 4.99 and ε₀ is 10.6, and 1/ε∞ − 1/ε₀, as a mean over directions, is 0.106. The longitudinal polar modes that screen most lie at about 30 meV.", "Electrons, at M: the conductivity mass is 0.39, and α uses ⟨√m⟩² = 0.43. Summed over the polar modes, α is 1.48, and with a mean phonon of 30 meV the length √(ħ/2mω) is 17.0 Å. The polaron is bound by 45.9 meV, and its mass is 0.53. With the band's anisotropy, the coupling is taken to add to the polaron's mass as α = 1.67 would in a round band. By direction and band, the masses run from about 0.29 to 1.3 or more, so one mass stands for them only roughly.", "Holes, at Γ: the conductivity mass is 0.68, and α uses ⟨√m⟩² = 0.62, over 3 bands. Summed over the polar modes, α is 1.78, and with a mean phonon of 30 meV the length √(ħ/2mω) is 14.1 Å. The polaron is bound by 55.4 meV, and its mass is 0.95. The bands' mixing, which is left out, would make the polaron heavier. By direction and band, the masses run from about 0.22 to 1.0 or more, so one mass stands for them only roughly."]}, "run_times": {"this_property": ["r²SCAN+rVV10 finite-difference Γ-point phonons with their ground state (6 atoms, 81 k-points): 15 s on 16 vCPUs (Intel Xeon).", "r²SCAN DFPT permittivity and Born charges with their ground state (6 atoms, 81 k-points, further k-points of its own for the field's response): 33 s on 4 vCPUs (AMD EPYC).", "r²SCAN+rVV10 single point with band energies, 2 runs (6 atoms, 81 k-points): 14 s (bands at 98 k-points) and 14 s (bands at 56 k-points) on 4 vCPUs (Intel Xeon).", "Together these used 8.1 vCPU-minutes."]}}